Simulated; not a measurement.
{"material": "amorphous GaTaO₄ on GaN", "family": "amorphous insulators on GaN and silicon carbide", "design": {"channel": "GaN", "host": "Ta", "guest": "Ga", "share": 0.5, "nitrogen": 0}, "what": "one periodic stack of amorphous GaTaO₄ and GaN(0001), with two interfaces", "formula": "Ga139Ta19H18N120O85", "method": "Quenched from the melt with the learned potential PET-MAD, and partly relaxed in r²SCAN with the channel's inner planes held. The barriers use this stack's line-up, HSE06 edges for the channel, and dielectric-dependent PBE0 edges for the vibrating glass. The channel is two mirrored halves, whose backs are capped with hydrogen and face each other across a gap.", "check_against_measurements": {"summary": "Barriers for holes were compared with 18 photoemission values from three groups, mostly of simple oxides on GaN. A change of insulator within one group's values was 0.63 eV off, against 1.03 eV for predicting no change, but among the metal oxides alone it was hardly better than predicting no change. Barriers for electrons failed the same check (1.6 eV off, no better than no change), and oxynitrides, the interface's own dipole and the other properties are unchecked.", "properties": {"barrier for holes": {"bar": "missed, with an error in a change of 0.63 eV, where 0.5 was allowed and predicting no change gives 1.03", "least_change_taken_as_resolved": "0.65 eV"}}, "failed": {"barrier for electrons": "an error in a change of 1.63 eV, against a bar of 0.50 and 1.60 for predicting no change"}}, "known_limit": "Against 12 measured cases on GaN and SiC, ten of this method's conduction edges were within about 0.8 eV, as often high as low. MgO's was about 3 eV too low, and that of an oxide of Al and Ti 1.5 eV too high. So a change in the barrier for electrons between insulators was no better than predicting none.", "caveats": ["By our own rule, a cell is partly crystallised if its cations' strongest Bragg peak is over half a perfect crystal's. Glassy ones have 0.15 to 0.4 of it, and some lie between.", "The hybrid's gaps of these glasses can miss those of real films by about 2 eV either way. Silica's is 9.9 eV against a measured 8.9 (Afanas'ev and Stesmans, 2000), and MgO's barriers on GaN are 2.3 eV for holes and 0.1 for electrons, against a measured 1.2 and 2.8 (Supardan and colleagues, 2019)."], "against_photoemission": "This very pair wasn't compared. In the check's Ga₂O₃ on GaN, the insulator's conduction edge over the channel's valence edge is 0.38 eV below one group's measured value, and the barrier for holes is within 0.1 eV of one group's measured value. In the check's Ta₂O₅ on GaN, the insulator's conduction edge over the channel's valence edge is 0.78 eV above one group's measured value, and the barrier for holes is 0.44 eV above one group's measured value. This design may miss by another amount.", "quench_ps": 13.8, "partly_crystallised": false, "strongest_bragg_peak_of_the_cations": 0.22, "barriers_ev": {"electrons": 1.275, "holes": 1.672}, "r2scan_gap_at_one_k_point_ev": 2.351, "largest_force_left_ev_angstrom": 0.372, "structure_from_learned_potential": {"lattice_angstrom": [[9.567, 5.524, 0.0], [-9.567, 5.524, 0.0], [0.0, 0.0, 48.007]], "sites_fractional": [["Ga", 0.0036, 0.5036, 0.5858], ["Ga", 0.1719, 0.8364, 0.5856], ["Ga", 0.0049, 0.0039, 0.5839], ["Ga", 0.1678, 0.3338, 0.5838], ["Ga", 0.3349, 0.6653, 0.5835], ["Ga", 0.3375, 0.1687, 0.585], ["Ga", 0.4977, 0.4982, 0.5836], ["Ga", 0.6727, 0.8333, 0.5857], ["Ga", 0.5062, 0.0054, 0.586], ["Ga", 0.6758, 0.3401, 0.5813], ["Ga", 0.8415, 0.6703, 0.5823], ["Ga", 0.8335, 0.1663, 0.5856], ["N", 0.1702, 0.6709, 0.5715], ["N", 0.3373, 0.0012, 0.5719], ["N", 0.1719, 0.1689, 0.5708], ["N", 0.3329, 0.4998, 0.5698], ["N", 0.5051, 0.8359, 0.5731], ["N", 0.5033, 0.3338, 0.5709], ["N", 0.6686, 0.6643, 0.5713], ["N", 0.8364, 0.9995, 0.5715], ["N", 0.668, 0.1678, 0.5703], ["N", 0.842, 0.5056, 0.5693], ["N", 0.0083, 0.8397, 0.5707], ["N", 0.0004, 0.3352, 0.5718], ["Ga", 0.1664, 0.6672, 0.5307], ["Ga", 0.3339, 0.0, 0.531], ["Ga", 0.1676, 0.1669, 0.5304], ["Ga", 0.3329, 0.4996, 0.5298], ["Ga", 0.5011, 0.8343, 0.5312], ["Ga", 0.5, 0.333, 0.5303], ["Ga", 0.6667, 0.6662, 0.5305], ["Ga", 0.8336, 0.0, 0.5308], ["Ga", 0.6667, 0.1661, 0.5303], ["Ga", 0.8351, 0.5008, 0.5295], ["Ga", 0.0019, 0.8347, 0.5302], ["Ga", 0.9994, 0.3337, 0.531], ["N", 0.0, 0.5, 0.517], ["N", 0.1667, 0.8333, 0.517], ["N", 0.0, 0.0, 0.517], ["N", 0.1667, 0.3333, 0.517], ["N", 0.3333, 0.6667, 0.517], ["N", 0.3333, 0.1667, 0.517], ["N", 0.5, 0.5, 0.517], ["N", 0.6667, 0.8333, 0.517], ["N", 0.5, 0.0, 0.517], ["N", 0.6667, 0.3333, 0.517], ["N", 0.8333, 0.6667, 0.517], ["N", 0.8333, 0.1667, 0.517], ["Ga", 0.0, 0.5, 0.4762], ["Ga", 0.1667, 0.8333, 0.4762], ["Ga", 0.0, 0.0, 0.4762], ["Ga", 0.1667, 0.3333, 0.4762], ["Ga", 0.3333, 0.6667, 0.4762], ["Ga", 0.3333, 0.1667, 0.4762], ["Ga", 0.5, 0.5, 0.4762], ["Ga", 0.6667, 0.8333, 0.4762], ["Ga", 0.5, 0.0, 0.4762], ["Ga", 0.6667, 0.3333, 0.4762], ["Ga", 0.8333, 0.6667, 0.4762], ["Ga", 0.8333, 0.1667, 0.4762], ["N", 0.1667, 0.6667, 0.4629], ["N", 0.3333, 1.0, 0.4629], ["N", 0.1667, 0.1667, 0.4629], ["N", 0.3333, 0.5, 0.4629], ["N", 0.5, 0.8333, 0.4629], ["N", 0.5, 0.3333, 0.4629], ["N", 0.6667, 0.6667, 0.4629], ["N", 0.8333, 1.0, 0.4629], ["N", 0.6667, 0.1667, 0.4629], ["N", 0.8333, 0.5, 0.4629], ["N", 0.0, 0.8333, 0.4629], ["N", 1.0, 0.3333, 0.4629], ["Ga", 0.1667, 0.6667, 0.4221], ["Ga", 0.3333, 1.0, 0.4221], ["Ga", 0.1667, 0.1667, 0.4221], ["Ga", 0.3333, 0.5, 0.4221], ["Ga", 0.5, 0.8333, 0.4221], ["Ga", 0.5, 0.3333, 0.4221], ["Ga", 0.6667, 0.6667, 0.4221], ["Ga", 0.8333, 1.0, 0.4221], ["Ga", 0.6667, 0.1667, 0.4221], ["Ga", 0.8333, 0.5, 0.4221], ["Ga", 0.0, 0.8333, 0.4221], ["Ga", 1.0, 0.3333, 0.4221], ["N", 0.0, 0.5, 0.4088], ["N", 0.1667, 0.8333, 0.4088], ["N", 0.0, 0.0, 0.4088], ["N", 0.1667, 0.3333, 0.4088], ["N", 0.3333, 0.6667, 0.4088], ["N", 0.3333, 0.1667, 0.4088], ["N", 0.5, 0.5, 0.4088], ["N", 0.6667, 0.8333, 0.4088], ["N", 0.5, 0.0, 0.4088], ["N", 0.6667, 0.3333, 0.4088], ["N", 0.8333, 0.6667, 0.4088], ["N", 0.8333, 0.1667, 0.4088], ["Ga", 0.0, 0.5, 0.368], ["Ga", 0.1667, 0.8333, 0.368], ["Ga", 0.0, 0.0, 0.368], ["Ga", 0.1667, 0.3333, 0.368], ["Ga", 0.3333, 0.6667, 0.368], ["Ga", 0.3333, 0.1667, 0.368], ["Ga", 0.5, 0.5, 0.368], ["Ga", 0.6667, 0.8333, 0.368], ["Ga", 0.5, 0.0, 0.368], ["Ga", 0.6667, 0.3333, 0.368], ["Ga", 0.8333, 0.6667, 0.368], ["Ga", 0.8333, 0.1667, 0.368], ["N", 0.1667, 0.6667, 0.3547], ["N", 0.3333, 1.0, 0.3547], ["N", 0.1667, 0.1667, 0.3547], ["N", 0.3333, 0.5, 0.3547], ["N", 0.5, 0.8333, 0.3547], ["N", 0.5, 0.3333, 0.3547], ["N", 0.6667, 0.6667, 0.3547], ["N", 0.8333, 1.0, 0.3547], ["N", 0.6667, 0.1667, 0.3547], ["N", 0.8333, 0.5, 0.3547], ["N", 0.0, 0.8333, 0.3547], ["N", 1.0, 0.3333, 0.3547], ["H", 0.3333, 1.0, 0.3335], ["H", 0.1667, 0.1667, 0.3335], ["H", 0.3333, 0.5, 0.3335], ["H", 0.5, 0.8333, 0.3335], ["H", 0.6667, 0.6667, 0.3335], ["H", 0.6667, 0.1667, 0.3335], ["H", 0.8333, 0.5, 0.3335], ["H", 0.0, 0.8333, 0.3335], ["H", 1.0, 0.3333, 0.3335], ["Ga", 0.0017, 0.4997, 0.9996], ["Ga", 0.1654, 0.8304, 0.0021], ["Ga", 0.0038, 0.9977, 0.0003], ["Ga", 0.1604, 0.3283, 0.9977], ["Ga", 0.3344, 0.6707, 0.0017], ["Ga", 0.3363, 0.1715, 0.0009], ["Ga", 0.4971, 0.5041, 0.9993], ["Ga", 0.6673, 0.8366, 0.9983], ["Ga", 0.4972, 0.0014, 0.9995], ["Ga", 0.6657, 0.3375, 0.0026], ["Ga", 0.8306, 0.6675, 0.0018], ["Ga", 0.8272, 0.1664, 0.9975], ["N", 0.1651, 0.6643, 0.0145], ["N", 0.3319, 0.0012, 0.0132], ["N", 0.1674, 0.1667, 0.0136], ["N", 0.3269, 0.4987, 0.0123], ["N", 0.5042, 0.8392, 0.0137], ["N", 0.4993, 0.3385, 0.0144], ["N", 0.6642, 0.6703, 0.0131], ["N", 0.8366, 0.0032, 0.0115], ["N", 0.6633, 0.1672, 0.0133], ["N", 0.8359, 0.5023, 0.0133], ["N", 0.9995, 0.8317, 0.0148], ["N", 0.9943, 0.3294, 0.0122], ["Ga", 0.1662, 0.6658, 0.0546], ["Ga", 0.3337, 0.0006, 0.0541], ["Ga", 0.1667, 0.167, 0.0539], ["Ga", 0.332, 0.499, 0.0534], ["Ga", 0.5014, 0.8346, 0.054], ["Ga", 0.4996, 0.3342, 0.0545], ["Ga", 0.6658, 0.6674, 0.0538], ["Ga", 0.8338, 0.0008, 0.053], ["Ga", 0.6666, 0.1662, 0.0539], ["Ga", 0.8346, 0.5006, 0.0542], ["Ga", 0.0002, 0.8336, 0.0547], ["Ga", 0.9992, 0.3322, 0.0531], ["N", 0.0, 0.5, 0.0674], ["N", 0.1667, 0.8333, 0.0674], ["N", 0.0, 0.0, 0.0674], ["N", 0.1667, 0.3333, 0.0674], ["N", 0.3333, 0.6667, 0.0674], ["N", 0.3333, 0.1667, 0.0674], ["N", 0.5, 0.5, 0.0674], ["N", 0.6667, 0.8333, 0.0674], ["N", 0.5, 0.0, 0.0674], ["N", 0.6667, 0.3333, 0.0674], ["N", 0.8333, 0.6667, 0.0674], ["N", 0.8333, 0.1667, 0.0674], ["Ga", 0.0, 0.5, 0.1082], ["Ga", 0.1667, 0.8333, 0.1082], ["Ga", 0.0, 0.0, 0.1082], ["Ga", 0.1667, 0.3333, 0.1082], ["Ga", 0.3333, 0.6667, 0.1082], ["Ga", 0.3333, 0.1667, 0.1082], ["Ga", 0.5, 0.5, 0.1082], ["Ga", 0.6667, 0.8333, 0.1082], ["Ga", 0.5, 0.0, 0.1082], ["Ga", 0.6667, 0.3333, 0.1082], ["Ga", 0.8333, 0.6667, 0.1082], ["Ga", 0.8333, 0.1667, 0.1082], ["N", 0.1667, 0.6667, 0.1215], ["N", 0.3333, 1.0, 0.1215], ["N", 0.1667, 0.1667, 0.1215], ["N", 0.3333, 0.5, 0.1215], ["N", 0.5, 0.8333, 0.1215], ["N", 0.5, 0.3333, 0.1215], ["N", 0.6667, 0.6667, 0.1215], ["N", 0.8333, 1.0, 0.1215], ["N", 0.6667, 0.1667, 0.1215], ["N", 0.8333, 0.5, 0.1215], ["N", 0.0, 0.8333, 0.1215], ["N", 1.0, 0.3333, 0.1215], ["Ga", 0.1667, 0.6667, 0.1623], ["Ga", 0.3333, 1.0, 0.1623], ["Ga", 0.1667, 0.1667, 0.1623], ["Ga", 0.3333, 0.5, 0.1623], ["Ga", 0.5, 0.8333, 0.1623], ["Ga", 0.5, 0.3333, 0.1623], ["Ga", 0.6667, 0.6667, 0.1623], ["Ga", 0.8333, 1.0, 0.1623], ["Ga", 0.6667, 0.1667, 0.1623], ["Ga", 0.8333, 0.5, 0.1623], ["Ga", 0.0, 0.8333, 0.1623], ["Ga", 1.0, 0.3333, 0.1623], ["N", 0.0, 0.5, 0.1756], ["N", 0.1667, 0.8333, 0.1756], ["N", 0.0, 0.0, 0.1756], ["N", 0.1667, 0.3333, 0.1756], ["N", 0.3333, 0.6667, 0.1756], ["N", 0.3333, 0.1667, 0.1756], ["N", 0.5, 0.5, 0.1756], ["N", 0.6667, 0.8333, 0.1756], ["N", 0.5, 0.0, 0.1756], ["N", 0.6667, 0.3333, 0.1756], ["N", 0.8333, 0.6667, 0.1756], ["N", 0.8333, 0.1667, 0.1756], ["Ga", 0.0, 0.5, 0.2164], ["Ga", 0.1667, 0.8333, 0.2164], ["Ga", 0.0, 0.0, 0.2164], ["Ga", 0.1667, 0.3333, 0.2164], ["Ga", 0.3333, 0.6667, 0.2164], ["Ga", 0.3333, 0.1667, 0.2164], ["Ga", 0.5, 0.5, 0.2164], ["Ga", 0.6667, 0.8333, 0.2164], ["Ga", 0.5, 0.0, 0.2164], ["Ga", 0.6667, 0.3333, 0.2164], ["Ga", 0.8333, 0.6667, 0.2164], ["Ga", 0.8333, 0.1667, 0.2164], ["N", 0.1667, 0.6667, 0.2297], ["N", 0.3333, 1.0, 0.2297], ["N", 0.1667, 0.1667, 0.2297], ["N", 0.3333, 0.5, 0.2297], ["N", 0.5, 0.8333, 0.2297], ["N", 0.5, 0.3333, 0.2297], ["N", 0.6667, 0.6667, 0.2297], ["N", 0.8333, 1.0, 0.2297], ["N", 0.6667, 0.1667, 0.2297], ["N", 0.8333, 0.5, 0.2297], ["N", 0.0, 0.8333, 0.2297], ["N", 1.0, 0.3333, 0.2297], ["H", 0.3333, 1.0, 0.251], ["H", 0.1667, 0.1667, 0.251], ["H", 0.3333, 0.5, 0.251], ["H", 0.5, 0.8333, 0.251], ["H", 0.6667, 0.6667, 0.251], ["H", 0.6667, 0.1667, 0.251], ["H", 0.8333, 0.5, 0.251], ["H", 0.0, 0.8333, 0.251], ["H", 1.0, 0.3333, 0.251], ["O", 0.48, 0.0175, 0.9597], ["O", 0.8317, 0.0227, 0.9108], ["O", 0.9832, 0.1513, 0.6716], ["Ta", 0.6951, 0.2983, 0.6945], ["Ga", 0.5056, 0.3707, 0.9467], ["Ta", 0.8, 0.5886, 0.8013], ["O", 0.5501, 0.238, 0.662], ["O", 0.354, 0.7806, 0.6692], ["Ta", 0.124, 0.1691, 0.6495], ["O", 0.2676, 0.1162, 0.7301], ["O", 0.8604, 0.0294, 0.8339], ["O", 0.9278, 0.732, 0.7787], ["Ga", 0.8763, 0.4224, 0.7513], ["Ga", 0.4838, 0.9287, 0.6908], ["O", 0.2758, 0.2817, 0.8262], ["O", 0.99, 0.3284, 0.9118], ["O", 0.3376, 0.1647, 0.6244], ["Ta", 0.051, 0.1633, 0.8296], ["O", 0.562, 0.7847, 0.8339], ["O", 0.147, 0.1351, 0.9098], ["O", 0.4965, 0.5108, 0.9614], ["O", 0.3221, 0.0706, 0.8746], ["O", 0.0215, 0.0008, 0.6229], ["O", 0.1855, 0.6703, 0.8078], ["Ga", 0.9303, 0.6017, 0.8654], ["O", 0.2343, 0.8686, 0.762], ["O", 0.0481, 0.7895, 0.8661], ["Ga", 0.004, 0.1725, 0.9047], ["Ga", 0.9434, 0.6683, 0.7], ["Ga", 0.8213, 0.0534, 0.6938], ["O", 0.6791, 0.7902, 0.6227], ["O", 0.4339, 0.4472, 0.6195], ["O", 0.1893, 0.491, 0.6667], ["Ta", 0.0027, 0.7954, 0.9416], ["O", 0.3574, 0.7329, 0.9657], ["O", 0.7651, 0.1513, 0.9598], ["Ta", 0.3351, 0.8289, 0.9373], ["Ta", 0.1937, 0.6416, 0.6508], ["Ga", 0.9611, 0.3442, 0.8647], ["O", 0.0316, 0.4323, 0.7682], ["O", 0.3493, 0.1995, 0.9617], ["O", 0.1271, 0.2788, 0.9609], ["Ta", 0.1298, 0.9521, 0.8864], ["O", 0.6667, 0.0944, 0.6831], ["Ga", 0.3512, 0.0223, 0.6444], ["O", 0.7236, 0.8744, 0.6799], ["O", 0.3071, 0.4952, 0.7925], ["O", 0.0338, 0.6453, 0.6689], ["O", 0.0446, 0.3533, 0.8267], ["O", 0.7733, 0.2602, 0.8619], ["O", 0.8964, 0.6841, 0.6192], ["O", 0.0238, 0.4933, 0.9615], ["O", 0.1401, 0.2947, 0.6215], ["Ta", 0.8391, 0.5221, 0.6467], ["O", 0.2332, 0.6513, 0.9182], ["O", 0.8721, 0.7395, 0.6678], ["O", 0.3077, 0.3104, 0.6644], ["Ta", 0.6876, 0.9966, 0.9334], ["O", 0.1909, 0.8536, 0.6269], ["O", 0.5899, 0.5068, 0.8059], ["O", 0.0507, 0.8422, 0.7168], ["O", 0.7901, 0.7373, 0.8228], ["Ta", 0.4106, 0.3957, 0.7949], ["Ta", 0.7219, 0.8581, 0.817], ["O", 0.7177, 0.3632, 0.6187], ["Ga", 0.3376, 0.4888, 0.6475], ["Ta", 0.6429, 0.2904, 0.8808], ["Ta", 0.0484, 0.5144, 0.9233], ["Ga", 0.4799, 0.3419, 0.6447], ["O", 0.5551, 0.2957, 0.7189], ["O", 0.0475, 0.9797, 0.9628], ["O", 0.5106, 0.1037, 0.757], ["O", 0.8925, 0.5484, 0.8283], ["O", 0.4941, 0.6134, 0.6675], ["O", 0.7229, 0.9082, 0.7778], ["Ta", 0.5931, 0.9896, 0.7611], ["Ta", 0.431, 0.2159, 0.7492], ["O", 0.536, 0.9059, 0.7256], ["O", 0.6773, 0.8722, 0.9603], ["O", 0.1197, 0.0508, 0.8476], ["O", 0.9731, 0.5963, 0.7331], ["O", 0.015, 0.5333, 0.624], ["O", 0.7913, 0.129, 0.6217], ["Ga", 0.2978, 0.8521, 0.7952], ["O", 0.4737, 0.884, 0.7892], ["O", 0.7804, 0.4999, 0.6898], ["O", 0.9622, 0.8699, 0.9103], ["O", 0.505, 0.0347, 0.6249], ["O", 0.9638, 0.6263, 0.9207], ["O", 0.3081, 0.9762, 0.8213], ["O", 0.8972, 0.0609, 0.7273], ["O", 0.5015, 0.8835, 0.9172], ["Ga", 0.6027, 0.1939, 0.943], ["O", 0.8119, 0.3009, 0.7222], ["O", 0.1421, 0.0074, 0.6667], ["O", 0.6497, 0.346, 0.9643], ["O", 0.035, 0.2269, 0.8677], ["O", 0.4287, 0.3908, 0.7563], ["O", 0.6598, 0.5231, 0.6474], ["Ga", 0.0213, 0.8482, 0.6417], ["O", 0.3608, 0.0007, 0.6841], ["Ta", 0.6784, 0.7207, 0.6574], ["Ga", 0.6848, 0.1892, 0.6383], ["Ga", 0.2052, 0.9909, 0.7017], ["O", 0.1642, 0.8102, 0.9634], ["O", 0.306, 0.6248, 0.621], ["Ga", 0.8914, 0.0884, 0.7636], ["O", 0.8502, 0.6963, 0.964], ["O", 0.0311, 0.5206, 0.8776], ["O", 0.0313, 0.1455, 0.7901], ["O", 0.524, 0.2609, 0.8491], ["O", 0.7606, 0.4423, 0.7754], ["O", 0.3992, 0.2138, 0.7921], ["O", 0.2109, 0.8964, 0.916], ["Ga", 0.058, 0.767, 0.7522], ["Ga", 0.1752, 0.1552, 0.9482], ["O", 0.7676, 0.1528, 0.7694], ["Ta", 0.3342, 0.1352, 0.8374], ["Ta", 0.1401, 0.4924, 0.7991], ["O", 0.5339, 0.292, 0.9155], ["O", 0.7544, 0.4813, 0.881], ["O", 0.6636, 0.1598, 0.9104], ["O", 0.8233, 0.345, 0.6615]]}, "structure_after_r2scan": {"lattice_angstrom": [[9.567, 5.524, 0.0], [-9.567, 5.524, 0.0], [0.0, 0.0, 48.007]], "sites_fractional": [["Ga", 0.0018, 0.5013, 0.5852], ["Ga", 0.1706, 0.835, 0.5861], ["Ga", 0.003, 0.0011, 0.5842], ["Ga", 0.1653, 0.3307, 0.5842], ["Ga", 0.3321, 0.6633, 0.5838], ["Ga", 0.3349, 0.1665, 0.5848], ["Ga", 0.4946, 0.4971, 0.5842], ["Ga", 0.6707, 0.8323, 0.5859], ["Ga", 0.5039, 0.0035, 0.5862], ["Ga", 0.6728, 0.3358, 0.5811], ["Ga", 0.8395, 0.6692, 0.5832], ["Ga", 0.8322, 0.1629, 0.5851], ["N", 0.1682, 0.6696, 0.5715], ["N", 0.3357, 0.9996, 0.572], ["N", 0.1697, 0.1664, 0.5709], ["N", 0.33, 0.498, 0.57], ["N", 0.5027, 0.834, 0.5733], ["N", 0.5015, 0.3329, 0.5713], ["N", 0.6667, 0.6628, 0.5718], ["N", 0.8353, 0.9966, 0.5712], ["N", 0.6663, 0.1648, 0.5702], ["N", 0.839, 0.5039, 0.5697], ["N", 0.0066, 0.8369, 0.5711], ["N", 0.9985, 0.3329, 0.5717], ["Ga", 0.1664, 0.6673, 0.5307], ["Ga", 0.3337, 0.9997, 0.531], ["Ga", 0.1671, 0.1667, 0.5304], ["Ga", 0.3325, 0.4995, 0.53], ["Ga", 0.5008, 0.834, 0.5313], ["Ga", 0.4997, 0.3332, 0.5304], ["Ga", 0.6666, 0.6661, 0.5308], ["Ga", 0.8336, 0.9995, 0.5307], ["Ga", 0.6664, 0.1655, 0.5302], ["Ga", 0.8349, 0.501, 0.5297], ["Ga", 0.0017, 0.8343, 0.5305], ["Ga", 0.9994, 0.3334, 0.5309], ["N", 0.0, 0.5, 0.517], ["N", 0.1667, 0.8333, 0.517], ["N", 0.0, 0.0, 0.517], ["N", 0.1667, 0.3333, 0.517], ["N", 0.3333, 0.6667, 0.517], ["N", 0.3333, 0.1667, 0.517], ["N", 0.5, 0.5, 0.517], ["N", 0.6667, 0.8333, 0.517], ["N", 0.5, 0.0, 0.517], ["N", 0.6667, 0.3333, 0.517], ["N", 0.8333, 0.6667, 0.517], ["N", 0.8333, 0.1667, 0.517], ["Ga", 0.0, 0.5, 0.4762], ["Ga", 0.1667, 0.8333, 0.4762], ["Ga", 0.0, 0.0, 0.4762], ["Ga", 0.1667, 0.3333, 0.4762], ["Ga", 0.3333, 0.6667, 0.4762], ["Ga", 0.3333, 0.1667, 0.4762], ["Ga", 0.5, 0.5, 0.4762], ["Ga", 0.6667, 0.8333, 0.4762], ["Ga", 0.5, 0.0, 0.4762], ["Ga", 0.6667, 0.3333, 0.4762], ["Ga", 0.8333, 0.6667, 0.4762], ["Ga", 0.8333, 0.1667, 0.4762], ["N", 0.1667, 0.6667, 0.4629], ["N", 0.3333, 1.0, 0.4629], ["N", 0.1667, 0.1667, 0.4629], ["N", 0.3333, 0.5, 0.4629], ["N", 0.5, 0.8333, 0.4629], ["N", 0.5, 0.3333, 0.4629], ["N", 0.6667, 0.6667, 0.4629], ["N", 0.8333, 1.0, 0.4629], ["N", 0.6667, 0.1667, 0.4629], ["N", 0.8333, 0.5, 0.4629], ["N", 0.0, 0.8333, 0.4629], ["N", 1.0, 0.3333, 0.4629], ["Ga", 0.1667, 0.6667, 0.4221], ["Ga", 0.3333, 1.0, 0.4221], ["Ga", 0.1667, 0.1667, 0.4221], ["Ga", 0.3333, 0.5, 0.4221], ["Ga", 0.5, 0.8333, 0.4221], ["Ga", 0.5, 0.3333, 0.4221], ["Ga", 0.6667, 0.6667, 0.4221], ["Ga", 0.8333, 1.0, 0.4221], ["Ga", 0.6667, 0.1667, 0.4221], ["Ga", 0.8333, 0.5, 0.4221], ["Ga", 0.0, 0.8333, 0.4221], ["Ga", 1.0, 0.3333, 0.4221], ["N", 0.0, 0.5, 0.4088], ["N", 0.1667, 0.8333, 0.4088], ["N", 0.0, 0.0, 0.4088], ["N", 0.1667, 0.3333, 0.4088], ["N", 0.3333, 0.6667, 0.4088], ["N", 0.3333, 0.1667, 0.4088], ["N", 0.5, 0.5, 0.4088], ["N", 0.6667, 0.8333, 0.4088], ["N", 0.5, 0.0, 0.4088], ["N", 0.6667, 0.3333, 0.4088], ["N", 0.8333, 0.6667, 0.4088], ["N", 0.8333, 0.1667, 0.4088], ["Ga", 0.0, 0.5, 0.368], ["Ga", 0.1667, 0.8333, 0.368], ["Ga", 0.0, 0.0, 0.368], ["Ga", 0.1667, 0.3333, 0.368], ["Ga", 0.3333, 0.6667, 0.368], ["Ga", 0.3333, 0.1667, 0.368], ["Ga", 0.5, 0.5, 0.368], ["Ga", 0.6667, 0.8333, 0.368], ["Ga", 0.5, 0.0, 0.368], ["Ga", 0.6667, 0.3333, 0.368], ["Ga", 0.8333, 0.6667, 0.368], ["Ga", 0.8333, 0.1667, 0.368], ["N", 0.1667, 0.6667, 0.3547], ["N", 0.3333, 1.0, 0.3547], ["N", 0.1667, 0.1667, 0.3547], ["N", 0.3333, 0.5, 0.3547], ["N", 0.5, 0.8333, 0.3547], ["N", 0.5, 0.3333, 0.3547], ["N", 0.6667, 0.6667, 0.3547], ["N", 0.8333, 1.0, 0.3547], ["N", 0.6667, 0.1667, 0.3547], ["N", 0.8333, 0.5, 0.3547], ["N", 0.0, 0.8333, 0.3547], ["N", 1.0, 0.3333, 0.3547], ["H", 0.3333, 1.0, 0.3335], ["H", 0.1667, 0.1667, 0.3335], ["H", 0.3333, 0.5, 0.3335], ["H", 0.5, 0.8333, 0.3335], ["H", 0.6667, 0.6667, 0.3335], ["H", 0.6667, 0.1667, 0.3335], ["H", 0.8333, 0.5, 0.3335], ["H", 0.0, 0.8333, 0.3335], ["H", 1.0, 0.3333, 0.3335], ["Ga", 0.0011, 0.4983, 0.9996], ["Ga", 0.1643, 0.8294, 0.0021], ["Ga", 0.0025, 0.9974, 0.0002], ["Ga", 0.1625, 0.3281, 0.9977], ["Ga", 0.333, 0.6692, 0.0015], ["Ga", 0.3344, 0.1661, 0.0007], ["Ga", 0.4976, 0.5036, 0.9995], ["Ga", 0.6649, 0.8372, 0.9979], ["Ga", 0.4969, 0.0004, 0.9999], ["Ga", 0.6643, 0.3356, 0.0002], ["Ga", 0.8297, 0.6679, 0.0018], ["Ga", 0.8284, 0.1671, 0.9981], ["N", 0.1639, 0.6634, 0.0145], ["N", 0.3309, 0.9985, 0.0137], ["N", 0.1676, 0.165, 0.0134], ["N", 0.3281, 0.4982, 0.0123], ["N", 0.5016, 0.8374, 0.0138], ["N", 0.4979, 0.3358, 0.0136], ["N", 0.6642, 0.6712, 0.0132], ["N", 0.8356, 0.002, 0.0116], ["N", 0.6627, 0.1682, 0.0132], ["N", 0.8334, 0.5004, 0.0126], ["N", 0.9988, 0.8314, 0.0146], ["N", 0.9971, 0.3297, 0.0124], ["Ga", 0.1661, 0.6658, 0.0546], ["Ga", 0.3335, 0.0002, 0.0543], ["Ga", 0.1669, 0.1669, 0.0538], ["Ga", 0.332, 0.499, 0.0534], ["Ga", 0.501, 0.8345, 0.0541], ["Ga", 0.4997, 0.3338, 0.0541], ["Ga", 0.6659, 0.6679, 0.0538], ["Ga", 0.8335, 0.0004, 0.053], ["Ga", 0.6663, 0.1667, 0.0537], ["Ga", 0.8338, 0.4999, 0.0538], ["Ga", 1.0, 0.8336, 0.0547], ["Ga", 0.9996, 0.3323, 0.0532], ["N", 0.0, 0.5, 0.0674], ["N", 0.1667, 0.8333, 0.0674], ["N", 0.0, 0.0, 0.0674], ["N", 0.1667, 0.3333, 0.0674], ["N", 0.3333, 0.6667, 0.0674], ["N", 0.3333, 0.1667, 0.0674], ["N", 0.5, 0.5, 0.0674], ["N", 0.6667, 0.8333, 0.0674], ["N", 0.5, 0.0, 0.0674], ["N", 0.6667, 0.3333, 0.0674], ["N", 0.8333, 0.6667, 0.0674], ["N", 0.8333, 0.1667, 0.0674], ["Ga", 0.0, 0.5, 0.1082], ["Ga", 0.1667, 0.8333, 0.1082], ["Ga", 0.0, 0.0, 0.1082], ["Ga", 0.1667, 0.3333, 0.1082], ["Ga", 0.3333, 0.6667, 0.1082], ["Ga", 0.3333, 0.1667, 0.1082], ["Ga", 0.5, 0.5, 0.1082], ["Ga", 0.6667, 0.8333, 0.1082], ["Ga", 0.5, 0.0, 0.1082], ["Ga", 0.6667, 0.3333, 0.1082], ["Ga", 0.8333, 0.6667, 0.1082], ["Ga", 0.8333, 0.1667, 0.1082], ["N", 0.1667, 0.6667, 0.1215], ["N", 0.3333, 1.0, 0.1215], ["N", 0.1667, 0.1667, 0.1215], ["N", 0.3333, 0.5, 0.1215], ["N", 0.5, 0.8333, 0.1215], ["N", 0.5, 0.3333, 0.1215], ["N", 0.6667, 0.6667, 0.1215], ["N", 0.8333, 1.0, 0.1215], ["N", 0.6667, 0.1667, 0.1215], ["N", 0.8333, 0.5, 0.1215], ["N", 0.0, 0.8333, 0.1215], ["N", 1.0, 0.3333, 0.1215], ["Ga", 0.1667, 0.6667, 0.1623], ["Ga", 0.3333, 1.0, 0.1623], ["Ga", 0.1667, 0.1667, 0.1623], ["Ga", 0.3333, 0.5, 0.1623], ["Ga", 0.5, 0.8333, 0.1623], ["Ga", 0.5, 0.3333, 0.1623], ["Ga", 0.6667, 0.6667, 0.1623], ["Ga", 0.8333, 1.0, 0.1623], ["Ga", 0.6667, 0.1667, 0.1623], ["Ga", 0.8333, 0.5, 0.1623], ["Ga", 0.0, 0.8333, 0.1623], ["Ga", 1.0, 0.3333, 0.1623], ["N", 0.0, 0.5, 0.1756], ["N", 0.1667, 0.8333, 0.1756], ["N", 0.0, 0.0, 0.1756], ["N", 0.1667, 0.3333, 0.1756], ["N", 0.3333, 0.6667, 0.1756], ["N", 0.3333, 0.1667, 0.1756], ["N", 0.5, 0.5, 0.1756], ["N", 0.6667, 0.8333, 0.1756], ["N", 0.5, 0.0, 0.1756], ["N", 0.6667, 0.3333, 0.1756], ["N", 0.8333, 0.6667, 0.1756], ["N", 0.8333, 0.1667, 0.1756], ["Ga", 0.0, 0.5, 0.2164], ["Ga", 0.1667, 0.8333, 0.2164], ["Ga", 0.0, 0.0, 0.2164], ["Ga", 0.1667, 0.3333, 0.2164], ["Ga", 0.3333, 0.6667, 0.2164], ["Ga", 0.3333, 0.1667, 0.2164], ["Ga", 0.5, 0.5, 0.2164], ["Ga", 0.6667, 0.8333, 0.2164], ["Ga", 0.5, 0.0, 0.2164], ["Ga", 0.6667, 0.3333, 0.2164], ["Ga", 0.8333, 0.6667, 0.2164], ["Ga", 0.8333, 0.1667, 0.2164], ["N", 0.1667, 0.6667, 0.2297], ["N", 0.3333, 1.0, 0.2297], ["N", 0.1667, 0.1667, 0.2297], ["N", 0.3333, 0.5, 0.2297], ["N", 0.5, 0.8333, 0.2297], ["N", 0.5, 0.3333, 0.2297], ["N", 0.6667, 0.6667, 0.2297], ["N", 0.8333, 1.0, 0.2297], ["N", 0.6667, 0.1667, 0.2297], ["N", 0.8333, 0.5, 0.2297], ["N", 0.0, 0.8333, 0.2297], ["N", 1.0, 0.3333, 0.2297], ["H", 0.3333, 1.0, 0.251], ["H", 0.1667, 0.1667, 0.251], ["H", 0.3333, 0.5, 0.251], ["H", 0.5, 0.8333, 0.251], ["H", 0.6667, 0.6667, 0.251], ["H", 0.6667, 0.1667, 0.251], ["H", 0.8333, 0.5, 0.251], ["H", 0.0, 0.8333, 0.251], ["H", 1.0, 0.3333, 0.251], ["O", 0.4775, 0.0119, 0.9604], ["O", 0.8046, 0.0286, 0.9116], ["O", 0.9694, 0.1373, 0.6721], ["Ta", 0.6785, 0.2891, 0.6936], ["Ga", 0.5807, 0.4518, 0.9419], ["Ta", 0.7733, 0.58, 0.8005], ["O", 0.5342, 0.2367, 0.6626], ["O", 0.3434, 0.7696, 0.6704], ["Ta", 0.1119, 0.1605, 0.6497], ["O", 0.2638, 0.1109, 0.7308], ["O", 0.8395, 0.0178, 0.835], ["O", 0.9088, 0.7164, 0.7782], ["Ga", 0.8391, 0.4125, 0.7518], ["Ga", 0.4761, 0.9179, 0.6911], ["O", 0.2525, 0.2752, 0.8261], ["O", 0.9781, 0.3224, 0.912], ["O", 0.3343, 0.1621, 0.624], ["Ta", 0.0291, 0.1554, 0.8303], ["O", 0.5433, 0.7739, 0.8351], ["O", 0.1325, 0.1267, 0.9096], ["O", 0.5093, 0.5316, 0.9619], ["O", 0.3066, 0.0655, 0.8738], ["O", 0.0177, 0.9934, 0.6232], ["O", 0.1707, 0.6657, 0.8153], ["Ga", 0.9108, 0.592, 0.8638], ["O", 0.2143, 0.8205, 0.763], ["O", 0.0326, 0.7795, 0.8656], ["Ga", 0.9854, 0.1601, 0.9062], ["Ga", 0.9256, 0.6665, 0.6985], ["Ga", 0.8077, 0.0442, 0.6942], ["O", 0.672, 0.7867, 0.623], ["O", 0.4199, 0.4433, 0.6197], ["O", 0.176, 0.4846, 0.6664], ["Ta", 0.9946, 0.7969, 0.9413], ["O", 0.3457, 0.722, 0.9652], ["O", 0.7796, 0.1591, 0.9611], ["Ta", 0.32, 0.8168, 0.937], ["Ta", 0.1845, 0.6386, 0.6508], ["Ga", 0.9392, 0.3297, 0.8676], ["O", 0.9946, 0.4472, 0.7722], ["O", 0.3422, 0.1639, 0.9607], ["O", 0.1483, 0.2869, 0.9606], ["Ta", 0.1142, 0.9441, 0.8853], ["O", 0.6544, 0.0884, 0.6818], ["Ga", 0.351, 0.0253, 0.645], ["O", 0.6923, 0.8675, 0.6801], ["O", 0.2657, 0.4821, 0.7924], ["O", 0.0215, 0.6466, 0.6673], ["O", 0.0152, 0.341, 0.8286], ["O", 0.7502, 0.249, 0.8661], ["O", 0.8936, 0.6818, 0.6205], ["O", 0.021, 0.4916, 0.9616], ["O", 0.1267, 0.2839, 0.6214], ["Ta", 0.8267, 0.5035, 0.6447], ["O", 0.218, 0.6437, 0.9172], ["O", 0.8628, 0.7547, 0.6704], ["O", 0.2952, 0.3046, 0.6644], ["Ta", 0.6686, 0.0131, 0.936], ["O", 0.1901, 0.8507, 0.6272], ["O", 0.564, 0.5191, 0.8037], ["O", 0.0511, 0.8342, 0.7168], ["O", 0.7755, 0.7295, 0.8233], ["Ta", 0.3837, 0.3973, 0.7941], ["Ta", 0.7019, 0.8474, 0.8179], ["O", 0.7149, 0.3462, 0.6185], ["Ga", 0.3276, 0.4839, 0.6489], ["Ta", 0.6198, 0.2882, 0.8814], ["Ta", 0.0333, 0.5087, 0.9232], ["Ga", 0.4686, 0.3396, 0.6444], ["O", 0.5488, 0.3018, 0.7191], ["O", 0.0391, 0.98, 0.9623], ["O", 0.4911, 0.102, 0.759], ["O", 0.8654, 0.533, 0.8269], ["O", 0.4898, 0.5989, 0.6683], ["O", 0.7041, 0.9013, 0.779], ["Ta", 0.5719, 0.9872, 0.7629], ["Ta", 0.4256, 0.2252, 0.7494], ["O", 0.5243, 0.9074, 0.7269], ["O", 0.6578, 0.8773, 0.9607], ["O", 0.1019, 0.0439, 0.8478], ["O", 0.9326, 0.5827, 0.7318], ["O", 0.0072, 0.5251, 0.6236], ["O", 0.7901, 0.1134, 0.6209], ["Ga", 0.2785, 0.8366, 0.7978], ["O", 0.46, 0.8843, 0.7922], ["O", 0.7691, 0.4905, 0.6862], ["O", 0.9472, 0.864, 0.9097], ["O", 0.5034, 0.0319, 0.6254], ["O", 0.9492, 0.6214, 0.9222], ["O", 0.2864, 0.9773, 0.8191], ["O", 0.8779, 0.0523, 0.728], ["O", 0.4842, 0.8815, 0.9173], ["Ga", 0.5058, 0.1807, 0.9422], ["O", 0.7898, 0.2917, 0.7226], ["O", 0.141, 0.0047, 0.6669], ["O", 0.6408, 0.344, 0.9618], ["O", 0.0145, 0.213, 0.8689], ["O", 0.4006, 0.3884, 0.7556], ["O", 0.6571, 0.5194, 0.6433], ["Ga", 0.0174, 0.8411, 0.6429], ["O", 0.3575, 0.9952, 0.6844], ["Ta", 0.6718, 0.7192, 0.6577], ["Ga", 0.6865, 0.1701, 0.6392], ["Ga", 0.203, 0.9864, 0.7022], ["O", 0.1573, 0.8119, 0.9634], ["O", 0.2993, 0.6257, 0.6214], ["Ga", 0.8678, 0.0762, 0.7644], ["O", 0.8396, 0.6936, 0.9636], ["O", 0.0072, 0.5105, 0.878], ["O", 0.0086, 0.1382, 0.7909], ["O", 0.5075, 0.2597, 0.8486], ["O", 0.7128, 0.4274, 0.7742], ["O", 0.3879, 0.223, 0.7925], ["O", 0.1946, 0.8907, 0.9157], ["Ga", 0.0408, 0.7472, 0.7517], ["Ga", 0.1791, 0.153, 0.9471], ["O", 0.7487, 0.147, 0.7704], ["Ta", 0.3176, 0.1352, 0.8365], ["Ta", 0.1069, 0.4888, 0.8024], ["O", 0.5117, 0.3232, 0.9142], ["O", 0.7374, 0.4792, 0.8812], ["O", 0.6102, 0.1598, 0.9138], ["O", 0.8137, 0.3295, 0.6617]]}, "definitions": "The barrier for holes is the channel's valence edge less the insulator's, and that for electrons is the insulator's conduction edge less the channel's. By our own rule, the glass's valence edge passes over one filled level for every 20 anions, which in oxides usually puts it 0.2 to 0.7 eV under the highest, and with nitrogen can put it further. Its conduction edge passes over up to as many empty levels that are spread over fewer than ten atoms.", "run_times": ["r²SCAN and HSE06 on the channel's crystal (4 atoms): 11 s on 16 vCPUs (Intel Xeon).", "melt, quench and vibrations of the glass with PET-MAD, 6 runs (108 atoms): 844 to 2,031 s each on 4 vCPUs (AMD EPYC, Intel Xeon).", "r²SCAN relaxation of the glass in the DFT code, 6 runs (108 atoms): 240 to 804 s each on 16 vCPUs (Intel Xeon).", "levels of the glass in the DFT code, once with HSE06 and twice with dielectric-dependent PBE0, 6 runs (108 atoms): 446 to 953 s each on 16 vCPUs (Intel Xeon).", "melt and quench of the insulator on the channel with PET-MAD, 10 runs (291 atoms): 740 to 1,385 s each on 16 vCPUs (AMD EPYC, Intel Xeon).", "r²SCAN relaxation of the stack in the DFT code, 10 runs (381 atoms): 376 to 1,028 s each on 16 vCPUs (AMD EPYC, Intel Xeon)."]}